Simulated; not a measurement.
{"formula": "Ru2AlSn", "space_group": "Fm-3m", "property": "surface energy and work function", "of": {"face": "(1 1 1)", "terminations": ["half a plane of Ru, with Al at 0.89 Å beneath it as cut", "half a plane of Ru, with Sn at 0.89 Å beneath it as cut"]}, "method": {"name": "r²SCAN on a slab", "program": "dft", "known_error": "In our r²SCAN tests, work functions were 0.2 eV too low on average and up to 0.7 (37 faces of 16 crystals), and five elements' mean surface energies within 21% of measurement; compounds' are untested."}, "notes": ["The surface stress is rough: in our test on one face of a metal, it went from 0.8 to 1.9 N/m with the mesh and the thickness.", "The cut leaves half of one plane on each side, and a face that ends in a whole plane can have very different values.", "The cut breaks 18.1 Al–Sn (3.09 Å), 18.1 Ru–Al (2.68 Å), 18.1 Ru–Ru (3.09 Å) and 18.1 Ru–Sn (2.68 Å) bonds per nm², for the two new faces together.", "The slab's two sides differ, so its energy and stress are their means, and any pair of numbers is in the order of the terminations.", "The slab is bare and stoichiometric. A learned potential (PET-OMat) chose its cut and starting positions, from which r²SCAN relaxed it, with its middle held. A reconstruction may have been missed, and no other thickness was tried.", "The values leave out spin–orbit coupling."], "structure": {"cell": {"a": 6.186}, "sites": [["Ru", "8c", 0.25, 0.25, 0.25], ["Al", "4a", 0, 0, 0], ["Sn", "4b", 0.5, 0.5, 0.5]], "relaxed_in": "r²SCAN", "starting_structure": "a calculated one from the Alexandria database", "slab": {"atoms": 32, "thickness_A": 14.3, "surface_cell": {"a": 4.37, "b": 7.58, "gamma": 90.0}}}, "values": {"mean_surface_energy_J_per_m2": 2.31, "work_function_eV": [4.58, 4.6], "mean_tensile_surface_stress_averaged_over_directions_N_per_m": 2.3, "outer_atoms_move_out_from_slab_middle_A": [{"Ru": -0.23}, {"Ru": -0.37}]}, "ground_state": {"method": "r²SCAN", "program": "dft", "energy_above_hull_meV_per_atom": 4, "magnetic_order": "none"}, "notes_on_the_results": {"notes": ["Another cut of this face gives 2.44 J/m², as the mean of its two sides.", "Another cut of this face gives 2.35 J/m²."]}, "run_times": {"this_property": ["The learned potential PET-OMat, first guess at the structure, which DFT may not use (4 atoms): 5 s on 4 vCPUs (AMD EPYC).", "The learned potential PET-OMat, screening and relaxations of candidate slabs, 3 runs (at most 112 atoms): from 22 s (1 face) to 62 s (8 faces) on 16 vCPUs, summing to 1.9 min.", "r²SCAN relaxation in a fixed cell, 7 runs (cell with vacuum): from 8 s (16 atoms, 81 k-points, 5 steps) to 47 s (20 atoms, 81 k-points, 6 steps) on 16 vCPUs, summing to 3.6 min.", "r²SCAN single point, 7 runs: from 14 s (8 atoms, 1,976 k-points) to 83 s (32 atoms, 104 k-points, cell with vacuum) on 16 vCPUs, summing to 5.0 min.", "r²SCAN single point, 5 runs: from 16 s (4 atoms, 3,211 k-points) to 29 s (4 atoms, 3,510 k-points) on 4 vCPUs (AMD EPYC), summing to 1.8 min.", "Together these used 2.9 vCPU-hours.", "These runs were for 7 cuts of its faces together."]}}